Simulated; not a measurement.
{"formula": "Ba5Sb2", "space_group": "C2/c", "property": "Bader charges", "method": {"name": "r²SCAN+rVV10, with Bader's analysis of the density", "program": "our DFT code", "known_error": "In our tests on over 100 crystals, our DFT code's and VASP's mean charges of an element differed by 0.01 e in the median, and by about 0.3 e at most, in perchlorates, where our DFT code's match a calculation with all the electrons."}, "notes": ["Sites are numbered by element in the order of the structure's list, and are given only where an element's atoms differ by 0.05 e or more.", "A range is over the atoms of one site, which the magnetic order or its distortion makes unlike.", "A Bader charge is not an oxidation state: in a salt it's usually smaller, and in an alloy it also counts how the atoms share the space.", "Our own script averages the atoms' charges, and gives any maximum of the density on a bond between two like atoms of a non-metal or metalloid to those atoms.", "The values leave out spin–orbit coupling.", "The remaining notes are on the crystal's structure and ground state.", "r²SCAN+rVV10 can choose the wrong magnetic order, or give one to a crystal that really has none."], "caution": "The crystal's structure or ground state is in some doubt; see the notes after the results.", "structure": {"cell": {"a": 18.626, "b": 7.759, "c": 9.26, "beta": 97.64}, "sites": [["Ba", "4e", 0, 0.1036, 0.25], ["Ba", "8f", 0.088, 0.3864, 0.9247], ["Ba", "8f", 0.2219, 0.0828, 0.3206], ["Sb", "8f", 0.1067, 0.1888, 0.5869]], "relaxed_in": "r²SCAN+rVV10", "starting_structure": "a calculated one from the Alexandria database"}, "values": {"mean_charges_e": {"Ba": 0.79, "Sb": -1.97}, "charges_of_unlike_sites_e": {"Ba1": 1.03, "Ba2": 0.84, "Ba3": {"from": 0.49, "to": 0.73}}, "mean_basin_volumes_Å3": {"Ba": 43.3, "Sb": 57.7}}, "ground_state": {"method": "r²SCAN+rVV10", "program": "our DFT code", "energy_above_hull_meV_per_atom": 25, "magnetic_order": "ferrimagnetic", "kind_of_order_is_decided_in_this_method": false}, "notes_on_the_results": {"notes": ["The remaining notes are on the crystal's structure and ground state.", "The magnetic order is undecided, since a rougher run with opposed spins, which are slight within the atomic spheres, ended near or below parallel spins and wasn't followed up.", "In its magnetic order, a distortion shifts atoms by up to 0.04 Å, which is averaged out in the structure that is given.", "In r²SCAN+rVV10, a gap as narrow as this crystal's is often half the real one, or less."]}, "run_times": {"this_property": ["Our DFT code, r²SCAN+rVV10 single point with Bader charges (14 atoms, 60 k-points, spin-polarised): 8.9 min on 16 vCPUs (AMD EPYC)."]}}